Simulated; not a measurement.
{"formula": "Tl3BSe3", "space_group": "P2_1/m", "property": "point defect", "of": {"defect": "interstitial H"}, "method": {"name": "DD-RSH-CAM supercell at one k-point, with the atoms held where r²SCAN+rVV10 left them after a search in PBEsol, and corrected for its size", "program": "VASP 6.6.1, with our DFT code for the band gap and the permittivities, our DFT code for the step to the valence-band top, and pydefect 0.10.1 for the correction", "known_error": "Hydrogen's levels were 0.13 eV from measured ones on average in eight semiconductors. Any check of this hybrid's levels against measurement, here or in the notes, used r²SCAN's step from the supercell's highest filled level to the valence-band top. None was repeated with the hybrid's own step, which is used here. That step is calculated in our DFT code, and is taken to be the same in VASP."}, "notes": ["Charges from +1 to −1 were calculated, in a supercell of 56 atoms whose images lie 12.2 Å apart. There, at one mean-value k-point, away from Γ, VASP relaxed 13 defect structures with PBEsol, and then, with r²SCAN+rVV10, the best at each charge that the defect held. A relaxation stops, often at its first step in the second functional, once it is predicted to gain under 4 meV more in the first or 8 meV in the second, and that gain is counted. One that runs out of steps may have up to 50 meV left. The size correction (after Kumagai and Oba) uses a static permittivity of 22 to 32 by axis.", "Only its likeliest places were calculated, so a lower one may have been missed. Only the nearest neighbours are listed, so longer bonds may be left out.", "The remaining notes are on the crystal's structure and ground state.", "Without spin–orbit coupling, a narrow gap in r²SCAN+rVV10 of a compound of Sb, Te, Hg or Tl can be too wide as well as too narrow.", "With spin–orbit coupling a gap in r²SCAN+rVV10 is usually too narrow, so it needn't be nearer the real one than the gap without."], "structure": {"cell": {"a": 5.546, "b": 10.098, "c": 6.832, "beta": 97.01}, "sites": [["Tl", "2e", 0.1921, 0.25, 0.0201], ["Tl", "4f", 0.2679, 0.5571, 0.6672], ["B", "2e", 0.6071, 0.25, 0.7389], ["Se", "2e", 0.3106, 0.25, 0.5519], ["Se", "4f", 0.2456, 0.5822, 0.1669]], "relaxed_in": "r²SCAN+rVV10", "starting_structure": "a measured one from the Crystallography Open Database"}, "values": {"host_band_gap_eV": 1.3, "stable_charges": [1, -1], "transition_levels": [{"charges": "+1/-1", "above_valence_band_eV": 0.49, "below_conduction_band_eV": 0.81}]}, "ground_state": {"method": "r²SCAN+rVV10", "program": "our DFT code", "energy_above_hull_meV_per_atom": 0, "magnetic_order": "none"}, "notes_on_the_results": {"notes": ["VASP then ran DD-RSH-CAM on two of the defect's structures and on the perfect cell, with the atoms held. Those are the states that were stable in r²SCAN or might become so, and the hybrid hasn't tested any other charge. The valence-band top is the perfect cell's highest level, moved by DD-RSH-CAM's own step from its k-point to the true top, and the gap of 1.3 eV is DD-RSH-CAM's by our DFT code. These values leave out spin–orbit coupling, which narrows the ground state's gap by 0.14 eV. The step from the perfect cell's highest filled level to the valence-band top is 0.38 eV, by two DD-RSH-CAM runs in our DFT code on r²SCAN+rVV10's structures: the perfect supercell at its one k-point, and the crystal's own cell on a k-mesh. Having only one k-point shifts that level, usually downwards through the exact exchange, and counting the step from it cancels that error. DD-RSH-CAM's share of exact exchange falls from 100% at short range to 11% at long range, which is the inverse of the crystal's electronic permittivity, and is half way between at 0.4 Å.", "As the Fermi level rises through the gap, the defect's charge goes from +1 to −1. (+1/−1) lies 0.49 eV above the valence-band top and 0.81 eV below the conduction-band bottom. It takes more than one electron at once (negative U), and there the charge 0 lies 0.48 eV higher by a hydrogen-like estimate.", "Counting from the valence-band top, the study from r²SCAN+rVV10's energies, in HSE06's gap of 1.2 eV, has (+1/−1) at 0.34 eV. That puts (+1/−1) 0.89 eV below HSE06's conduction-band bottom.", "At a charge of +1, it has 1 Se at 1.50 Å. At a charge of −1, it has 1 B at 1.21 Å."]}, "run_times": {"this_property": ["Our DFT code, r²SCAN DFPT permittivity and Born charges with their ground state (14 atoms, 60 k-points, further k-points of its own for the field's response): 1.8 min on 16 vCPUs (AMD EPYC).", "Our DFT code, RPA@r²SCAN dielectric matrix at one q-point with its ground state (14 atoms, 2 k-points, 1,584 empty bands, 150 eV screening cutoff): 37 s on 16 vCPUs (AMD EPYC).", "Our DFT code, DD-RSH-CAM single point (14 atoms, 40 k-points): 2.1 min on 16 vCPUs (AMD EPYC).", "Our DFT code, DD-RSH-CAM's screened stand-in single point with band energies (14 atoms, 40 k-points, bands at 5 k-points): 3.8 min on 16 vCPUs (AMD EPYC).", "Our DFT code, r²SCAN single point (14 atoms, 24 k-points): 13 s on 4 vCPUs (AMD EPYC).", "Our DFT code, r²SCAN single point (14 atoms, 108 k-points): 11 s on 16 vCPUs (AMD EPYC).", "Our DFT code, r²SCAN single point with band energies, 3 runs (14 atoms, 24 k-points): from 10 s (bands at 57 k-points) to 13 s (bands at 78 k-points) on 16 vCPUs (AMD EPYC), summing to 33 s.", "Our DFT code, HSE06 single point with band energies (14 atoms, 40 k-points, bands at 5 k-points): 4.2 min on 16 vCPUs (AMD EPYC).", "Our DFT code, r²SCAN single point with band energies (14 atoms, 72 k-points, bands at 4 k-points): 17 s on 4 vCPUs (AMD EPYC).", "Our DFT code, r²SCAN DFPT Γ-point phonons, permittivity and Born charges with their ground state (14 atoms, 60 k-points, further k-points of its own for the field's response): 2.7 min on 16 vCPUs (AMD EPYC).", "pydefect, finite-size charge corrections, 18 runs: 2 to 3 s each on 4 vCPUs, summing to 43 s.", "Our DFT code, DD-RSH-CAM single point of the perfect supercell for the step to the valence-band top (56 atoms, 1 k-point): 39 s on 16 vCPUs (Intel Xeon).", "Our DFT code, DD-RSH-CAM single point with band edges for the step to the valence-band top (14 atoms, 60 k-points): 23 s on 16 vCPUs (Intel Xeon).", "Its runs, timed or not, include those on the perfect crystal, and the semilocal search for the defect's structures."]}}